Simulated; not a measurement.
{"material": "C2/m Pt₃Si(11-1) on C2/c Pd₅B₂(100)", "family": "joints between two conductors", "design": {"substrate": "Pd5B2", "film": "Pt3Si", "fit": 1}, "method": "One abrupt interface between two stoichiometric slabs in vacuum, at 0 K, with the film strained to the substrate. Indices are on the axes of each space group's standard setting. Each crystal was relaxed beforehand in r²SCAN+rVV10 in VASP. The learned potential PET-MAD ranked its faces and endings, and with D3 chose the arrangement, and but for magnetic metals and some other magnets set the film's thinning and inner displacements and each slab's far face, which DFT holds as they are. r²SCAN+rVV10 in our DFT code (PAW, 480 eV, dipole correction) relaxed up to 6 Å on each side of the interface, and the same atoms of each slab alone, for up to three pairs of endings. The values are those of the pair with the highest work of separation less the cost of its two cuts, which is the potential's less what the bare slabs gain in DFT.", "check_against_measurements": {"summary": "The works were compared with published values for 30 pairs. The 6 pairs of solid elements, whose values rest on estimated surface energies, were 0.27 J/m² off (root mean square), but the 24 of a metal on a carbide, nitride or boride, mostly measured as liquid drops and then raised by 28% (the median by which the solid metals' calculated surface energies exceed their liquids' measured surface tensions), were 1.3 J/m² too high on average, and their differences hardly beat predicting none (1.15 against 1.26 J/m²). The work functions of 41 faces, nearly all of elements, were 0.31 eV off, and 0.11 eV too low on average. Works between other compounds, and the distance, are unchecked. About a fifth of the library was added after this comparison: most of its magnets, ordered alloys and semimetals, every crystal of over 24 atoms, and those with Pr, Nd or a noble gas.", "properties": {"work of separation": {"bar": "missed, with an error in a change of 1.18 J/m², against a bar of 0.45 and 1.44 for predicting no change", "least_change_taken_as_resolved": "1.45 J/m²"}, "contact potential": {"bar": "missed, with an error in a change of 0.41 eV, against a bar of 0.30 and 0.82 for predicting no change", "least_change_taken_as_resolved": "0.45 eV"}}}, "warnings": ["Nothing tests how far the two crystals would react in time, or whether this interface could be grown. Other faces, endings or oxygen contents can give very different values."], "caution": "Some of these results are doubtful; see the notes after them.", "substrate": {"formula": "Pd5B2", "space_group": "C2/c", "lattice_lengths_A": [12.818, 4.963, 5.477], "face": "(100)", "cells_in_the_ending": 1, "outer_planes_before_relaxing": "Pd₂B₂, Pd₂ at 1.5 Å, Pd₂ at 2.4 Å", "on_the_relaxed_bare_face": "each element's outermost atom lies at a depth of 0.0 Å for Pd and 0.4 Å for B", "bare_work_function_eV": 4.85}, "film": {"formula": "Pt3Si", "space_group": "C2/m", "lattice_lengths_A": [7.682, 7.844, 5.382], "face": "(11-1)", "cells_in_the_ending": 1, "outer_planes_before_relaxing": "Pt, Pt₂Si at 0.7 Å, Pt₂Si at 2.5 Å", "on_the_relaxed_bare_face": "each element's outermost atom lies at a depth of 0.0 Å for Pt and 0.3 Å for Si", "note": "The lattice lengths are the unstrained crystal's, and the bare levels the strained film's.", "bare_work_function_eV": 5.35}, "fit": "2 cells of Pt₃Si(11-1) on 2 of Pd₅B₂(100), with [1-10] along [001], in 54.4 Å² and 104 atoms; the film is strained by +2.1% and −0.4% in the plane and −0.9% along its normal", "values": {"work_of_separation_J_per_m2": 3.47, "shortest_distance_across_A": 2.1, "contact_potential_eV": 0.5}, "standard_errors": {"work_of_separation_J_per_m2": 0.02, "contact_potential_eV": 0.03, "shortest_distance_across_A": 0.17}, "definitions": {"work_of_separation_J_per_m2": "The energy to part the interface into two relaxed slabs, with the film still strained.", "shortest_distance_across_A": "The shortest distance between an atom of the substrate and one of the film.", "contact_potential_eV": "The film's work function less the substrate's, on the bare faces that join.", "standard_errors": "Rough allowances for tied endings, a field in a slab, charge in r²SCAN's bands or a semimetal's gap on the k-mesh. They aren't statistical, and leave out the method's own error."}, "search": ["the learned potential PET-MAD, with D3's dispersion, relaxed 96 placings of 6 pairs of endings, and has a work of separation of 3.76 J/m² for this one", "Pd₅B₂ ends, before relaxing and in one cell of its face, in Pd₂B₂, Pd₂ at 1.5 Å, Pd₂ at 2.4 Å", "Pt₃Si ends, before relaxing and in one cell of its face, in Pt, Pt₂Si at 0.7 Å, Pt₂Si at 2.5 Å"], "other_endings": ["in the same DFT with Pd₅B₂ ending in Pd₂, Pd₂B₂ at 1.3 Å, Pd₂ at 2.7 Å, which ranks 0.03 J/m² behind: contact potential +0.44 eV and work of separation 3.44 J/m², with a bare work function of 4.91 eV for Pd₅B₂ and Si–Pd nearest across (its joined cell's furthest atom, of Pd, moved 1.21 Å; less sure, for a rearranged joined cell and a rearranged bare slab)", "in the same DFT with Pt₃Si ending in Pt₂Si, Pt at 0.8 Å, Pt at 2.0 Å, Pt₂Si at 2.7 Å, which ranks 0.32 J/m² behind: contact potential +0.61 eV and work of separation 3.27 J/m², with a bare work function of 5.47 eV for Pt₃Si and Pt–B nearest across (its joined cell's furthest atom, of Si, moved 0.78 Å)", "another pair of endings ties with the first, in this ranking or in the potential's alone, so its values could have come first"], "bonding": "shortest distance across 2.10 Å (Pt–B, the film's atom first); contacts within 1.17 times their covalent radii and 0.7 Å of both atoms' shortest: Pt–B 14.7 per nm² at 2.10–2.29 Å, Si–Pd 7.4 per nm² at 2.40–2.49 Å, Pt–Pd 20.2 per nm² at 2.74–2.90 Å", "structure": {"cell_A": [[0.0, 5.477, 0.0], [-9.925, 0.0, 0.0], [0.0, 0.0, 38.4]], "symbols": "Pd Pd Pd Pd B B Pd Pd Pd Pd B B Pd Pd Pd Pd Pd Pd B B Pd Pd Pd Pd B B Pd Pd Pd Pd Pd Pd B B Pd Pd Pd Pd B B Pd Pd Pd Pd Pd Pd B B Pd Pd Pd Pd B B Pd Pd Pt Pt Si Pt Pt Si Pt Pt Pt Pt Si Pt Pt Si Pt Pt Pt Pt Si Pt Pt Si Pt Pt Pt Pt Si Pt Pt Si Pt Pt Pt Pt Si Pt Pt Si Pt Pt Pt Pt Si Pt Pt Si Pt Pt", "substrate_atoms": 56, "positions_from_the_learned_potential_A": [[-0.37, 5.37, 6.98], [-4.6, 2.63, 6.98], [-2.07, 1.83, 8.11], [-2.89, 4.57, 8.11], [-0.94, 3.72, 8.26], [-4.02, 0.98, 8.26], [-0.32, 5.24, 9.63], [-4.64, 2.5, 9.63], [-2.15, 3.35, 10.55], [-2.81, 0.61, 10.55], [-1.47, 4.93, 11.78], [-3.49, 2.19, 11.78], [-0.46, 1.35, 12.03], [-4.5, 4.09, 12.03], [-2.83, 0.57, 13.25], [-2.13, 3.31, 13.25], [-4.5, 2.54, 14.48], [-0.46, 5.27, 14.5], [-3.47, 4.44, 14.72], [-1.47, 1.7, 14.67], [-2.85, 0.6, 15.93], [-2.08, 3.3, 15.93], [-4.58, 4.12, 16.9], [-0.34, 1.31, 16.96], [-4.03, 0.24, 18.26], [-0.85, 2.85, 18.26], [-2.87, 2.17, 18.41], [-2.04, 4.87, 18.25], [-5.33, 5.37, 6.98], [-9.56, 2.63, 6.98], [-7.03, 1.83, 8.11], [-7.86, 4.57, 8.11], [-5.9, 3.72, 8.26], [-8.99, 0.98, 8.26], [-5.28, 5.24, 9.63], [-9.6, 2.5, 9.63], [-7.12, 3.35, 10.55], [-7.77, 0.61, 10.55], [-6.43, 4.93, 11.78], [-8.46, 2.19, 11.78], [-5.42, 1.35, 12.03], [-9.47, 4.09, 12.03], [-7.79, 0.57, 13.25], [-7.1, 3.31, 13.25], [-9.46, 2.53, 14.49], [-5.41, 5.28, 14.47], [-8.44, 4.44, 14.68], [-6.44, 1.69, 14.67], [-7.8, 0.56, 15.92], [-7.06, 3.3, 15.9], [-9.52, 4.03, 16.98], [-5.29, 1.38, 16.98], [-9.06, 0.12, 18.3], [-5.77, 2.95, 18.34], [-7.74, 2.07, 18.34], [-7.0, 4.83, 18.24], [-7.4, 4.95, 31.42], [-7.81, 2.23, 31.09], [-5.63, 3.49, 31.06], [-5.17, 1.14, 30.93], [-4.02, 3.21, 29.3], [-3.45, 0.85, 29.24], [-6.31, 4.84, 28.98], [-6.55, 2.04, 28.47], [-4.16, 5.21, 27.29], [-4.45, 2.4, 26.69], [-7.28, 0.88, 26.6], [-6.8, 4.01, 26.46], [-5.57, 0.61, 24.89], [-5.08, 3.73, 24.76], [-2.96, 4.93, 24.71], [-3.22, 2.13, 24.13], [-5.94, 2.66, 22.88], [-6.19, 5.4, 22.28], [-4.18, 1.17, 22.21], [-3.68, 4.16, 22.23], [-7.27, 3.53, 20.65], [-7.48, 0.53, 20.27], [-5.26, 1.4, 19.86], [-4.6, 4.17, 19.64], [-2.44, 2.21, 31.42], [-2.85, 4.97, 31.09], [-0.67, 0.76, 31.06], [-0.21, 3.88, 30.93], [-8.99, 0.47, 29.3], [-8.42, 3.59, 29.24], [-1.35, 2.1, 28.98], [-1.58, 4.78, 28.47], [-9.12, 2.47, 27.29], [-9.41, 5.14, 26.69], [-2.32, 3.62, 26.6], [-1.83, 1.27, 26.46], [-0.6, 3.35, 24.89], [-0.12, 0.99, 24.76], [-7.95, 2.18, 24.7], [-8.21, 4.86, 24.1], [-0.91, 5.37, 22.85], [-1.24, 2.62, 22.2], [-9.06, 3.8, 22.19], [-8.59, 1.43, 22.13], [-2.52, 0.67, 20.7], [-2.31, 3.62, 20.34], [-9.84, 4.12, 19.81], [-0.06, 1.38, 19.72]], "relaxed_positions_A": [[-0.37, 5.37, 6.98], [-4.6, 2.63, 6.98], [-2.07, 1.83, 8.11], [-2.89, 4.57, 8.11], [-0.94, 3.72, 8.26], [-4.02, 0.98, 8.26], [-0.32, 5.24, 9.63], [-4.64, 2.5, 9.63], [-2.15, 3.35, 10.55], [-2.81, 0.61, 10.55], [-1.47, 4.93, 11.78], [-3.49, 2.19, 11.78], [-0.46, 1.35, 12.03], [-4.5, 4.09, 12.03], [-2.83, 0.57, 13.25], [-2.13, 3.31, 13.25], [-4.51, 2.53, 14.5], [-0.45, 5.26, 14.51], [-3.47, 4.44, 14.72], [-1.48, 1.69, 14.69], [-2.86, 0.61, 15.93], [-2.08, 3.32, 15.93], [-4.58, 4.14, 16.91], [-0.35, 1.31, 16.98], [-4.06, 0.28, 18.32], [-0.86, 2.85, 18.28], [-2.91, 2.2, 18.4], [-2.06, 4.89, 18.27], [-5.33, 5.37, 6.98], [-9.56, 2.63, 6.98], [-7.03, 1.83, 8.11], [-7.86, 4.57, 8.11], [-5.9, 3.72, 8.26], [-8.99, 0.98, 8.26], [-5.28, 5.24, 9.63], [-9.6, 2.5, 9.63], [-7.12, 3.35, 10.55], [-7.77, 0.61, 10.55], [-6.43, 4.93, 11.78], [-8.46, 2.19, 11.78], [-5.42, 1.35, 12.03], [-9.47, 4.09, 12.03], [-7.79, 0.57, 13.25], [-7.1, 3.31, 13.25], [-9.47, 2.52, 14.5], [-5.42, 5.28, 14.49], [-8.44, 4.43, 14.7], [-6.45, 1.69, 14.67], [-7.81, 0.59, 15.92], [-7.05, 3.31, 15.91], [-9.52, 4.04, 17.0], [-5.29, 1.4, 17.0], [-9.06, 0.12, 18.31], [-5.78, 2.98, 18.33], [-7.73, 2.1, 18.36], [-7.0, 4.88, 18.24], [-7.33, 4.95, 31.43], [-7.73, 2.22, 31.1], [-5.56, 3.49, 31.08], [-5.09, 1.13, 30.95], [-3.95, 3.2, 29.31], [-3.38, 0.85, 29.26], [-6.24, 4.84, 29.0], [-6.47, 2.04, 28.48], [-4.09, 5.2, 27.3], [-4.37, 2.4, 26.7], [-7.2, 0.88, 26.61], [-6.72, 4.0, 26.48], [-5.49, 0.61, 24.9], [-5.01, 3.73, 24.77], [-2.88, 4.94, 24.74], [-3.19, 2.14, 24.14], [-5.9, 2.7, 22.88], [-6.2, 5.44, 22.28], [-4.17, 1.17, 22.24], [-3.66, 4.21, 22.26], [-7.32, 3.59, 20.66], [-7.5, 0.55, 20.29], [-5.28, 1.43, 19.88], [-4.63, 4.19, 19.67], [-2.37, 2.21, 31.43], [-2.77, 4.96, 31.1], [-0.59, 0.75, 31.08], [-0.13, 3.87, 30.95], [-8.91, 0.46, 29.31], [-8.34, 3.59, 29.26], [-1.27, 2.1, 29.0], [-1.51, 4.78, 28.48], [-9.05, 2.47, 27.3], [-9.33, 5.14, 26.7], [-2.24, 3.62, 26.61], [-1.76, 1.26, 26.48], [-0.53, 3.34, 24.9], [-0.04, 0.99, 24.77], [-7.87, 2.19, 24.72], [-8.16, 4.86, 24.13], [-0.88, 5.4, 22.85], [-1.25, 2.65, 22.2], [-9.07, 3.82, 22.24], [-8.57, 1.48, 22.17], [-2.51, 0.72, 20.7], [-2.34, 3.62, 20.35], [-9.88, 4.09, 19.82], [-0.04, 1.35, 19.74]], "largest_force_eV_per_A": 0.021}, "notes_on_the_results": {"warnings": ["The joined cell has rearranged, moving an atom of Pt in Pt₃Si by 1.2 Å, and another search could end elsewhere."]}, "run_times": ["structure search with the learned potential PET-MAD and D3 (104 atoms): 319 s on 16 vCPUs (AMD EPYC).", "r²SCAN+rVV10 relaxation of a slab in our DFT code, 7 runs (48 to 104 atoms): 46 to 385 s each on 16 vCPUs (Intel Xeon).", "r²SCAN+rVV10 single point of a slab in our DFT code, 7 runs (48 to 104 atoms): 66 to 281 s each on 16 vCPUs (Intel Xeon)."]}